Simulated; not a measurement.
{"formula": "HgAsCl3", "space_group": "P2_1/c", "property": "point defect", "of": {"defect": "Cl vacancy", "site": ["Cl", "4e", 0.1183, 0.7499, 0.0936]}, "method": {"name": "r²SCAN+rVV10 supercell at one k-point, searched from several starting structures in PBEsol, corrected for its size, and set against HSE06's band edges", "program": "VASP 6.6.1, with our DFT code for the band edges and the permittivity, and pydefect 0.10.1 for the correction", "known_error": "Seven anion vacancies' levels were 0.6 eV from measured ones on average; formation energies were 0.5 eV off for Schottky and Frenkel pairs, nearly all in halides, and a like calculation of neutral oxygen vacancies was 0.8 eV off."}, "notes": ["Charges from +3 to −1 were calculated, in a supercell of 60 atoms whose images lie 9.5 Å apart. There, at one mean-value k-point, away from Γ, VASP relaxed nine defect structures with PBEsol, and then, with r²SCAN+rVV10, the best at each charge that the defect held. A relaxation stops, often at its first step in the second functional, once it is predicted to gain under 4 meV more in the first or 8 meV in the second, and that gain is counted. One that runs out of steps may have up to 50 meV left. The size correction (after Kumagai and Oba) uses a static permittivity of 5.9 to 9.1 by axis. Of three sites it is on the one that is lowest at a charge of +1, by 0.05 and 0.09 eV in PBEsol. Its other charges were started only there, and on another site its levels may differ.", "Only the nearest neighbours are listed, so longer bonds may be left out.", "The remaining notes are on the crystal's structure and ground state.", "The gap of a halide in r²SCAN+rVV10 is typically 25 to 35% too narrow, by our tests."], "caution": "Some of these results are doubtful; see the notes after them.", "values": {"stable_charges": null, "transition_levels": null, "formation_energy_with_fermi_level_at_valence_band_top_eV": null, "formation_energy_with_fermi_level_in_mid_gap_eV": null}, "structure": {"cell": {"a": 9.507, "b": 6.255, "c": 12.682, "beta": 130.83}, "sites": [["Hg", "4e", 0.2063, 0.1892, 0.2795], ["As", "4e", 0.1725, 0.5802, 0.9654], ["Cl", "4e", 0.1183, 0.7499, 0.0936], ["Cl", "4e", 0.3346, 0.6611, 0.4711], ["Cl", "4e", 0.4062, 0.1162, 0.6386]], "relaxed_in": "r²SCAN+rVV10", "starting_structure": "a calculated one from the Alexandria database"}, "ground_state": {"method": "r²SCAN+rVV10", "program": "our DFT code", "energy_above_hull_meV_per_atom": 130, "magnetic_order": "none"}, "notes_on_the_results": {"notes": ["The band edges are HSE06's, by our DFT code, 2.9 eV apart. Aligned by the mean electrostatic potential, HSE06's valence-band top lies 0.09 eV below r²SCAN+rVV10's, and its conduction-band bottom 0.26 eV above r²SCAN+rVV10's, whose gap is 2.53 eV with the supercell's settings. These values leave out spin–orbit coupling, which narrows the ground state's gap by 0.04 eV. Unless it is said below, a deep level stays put while those edges move, so its depth changes by that edge's shift.", "The defect's levels aren't settled, since at a charge of +3 and −1 the whole cell rearranged. Started from the same rearrangement, the perfect supercell gains nothing that matters in PBEsol, so the rearrangement is the defect's own, and reaches too far for this cell.", "The study goes on without counting those runs of the defect, so none of the numbers below is settled. That leaves no calculated state at a charge of +3 and −1, though one there may be stable. It may lie far lower, so any formation energy below may be far too high, and any charge beyond those that were calculated is a guess. As the Fermi level rises through the gap, the defect's charge goes from +1 to 0. (+1/0) lies 1.43 eV above the valence-band top and 1.46 eV below the conduction-band bottom.", "At a charge of +1, its nearest As (at first 2.26 Å away) moves about 0.9 Å outwards. At a charge of 0, with one unpaired electron and 39% of the atoms' spin on one As, one Cl atom nearby moves 1.0 Å, and then has 1 Hg at 2.39 Å.", "Formation energy, not settled: 1.18 eV with the Fermi level in mid-gap (−0.25 eV at the valence-band top and 1.18 eV at the conduction-band bottom), under the conditions of growth that favour the defect most, with a chemical potential, counted from the element at 0 K, of −1.19 eV for Cl, in equilibrium with solid AsCl₃ from the Materials Project, solid HgCl from the Materials Project and solid Hg₂AsCl₂ from the Materials Project. Where the energy is below zero, the defect would form until it had moved the Fermi level. These energies put the crystal 130 meV per atom above its competing phases of other formulas, so it is taken as level with them, which narrows the chemical potentials' range or fixes them.", "At a charge of +1 the defect can capture an electron from the conduction-band bottom, which frees 1.46 eV. Its luminescence isn't settled, since its levels aren't, so these numbers are only for information. The atoms then move, by 12.5 amu^½ Å in mass-weighted distance, and give 0.74 eV to phonons, so the emission peaks at 0.71 eV. Of that relaxation, 0.05 eV is the correction for the cell's size, mostly for the ions' polarisation beyond it. The motion and its forces are only those within the cell. By the forces that set off that motion, the phonons' mean energy is 14 meV, and so the Huang–Rhys factor is 52. That makes the band 0.24 eV wide at half its height in the cold, and 0.47 eV at 300 K. The two states' parabolas cross 0.17 eV up, which is the classical barrier to capture without light. Any error in HSE06's gap passes into these energies.", "At a charge of +3 and −1 at least one starting structure didn't settle, or rearranged the whole cell, and is left out.", "These further numbers aren't settled. A state at a charge of −1 isn't counted, since the whole cell rearranged. If it is counted, then by r²SCAN+rVV10's own states, at +1, 0 and −1, (+1/−1) lies 1.07 eV above the valence-band top. The formation energy in mid-gap is then 0.44 eV, under the conditions of growth that favour the defect most."]}, "run_times": {"this_property": ["Our DFT code, r²SCAN single point (20 atoms, 18 k-points): 29 s on 4 vCPUs (Intel Xeon).", "Our DFT code, r²SCAN single point (20 atoms, 72 k-points): 10 s on 16 vCPUs (AMD EPYC).", "Our DFT code, r²SCAN single point with band energies, 3 runs (20 atoms): from 12 s (18 k-points, bands at 61 k-points) to 18 s (18 k-points, bands at 31 k-points) on 16 vCPUs, summing to 43 s.", "Our DFT code, HSE06 single point with band energies (20 atoms, 18 k-points, bands at 3 k-points): 2.0 min on 32 vCPUs (Intel Xeon).", "Our DFT code, r²SCAN DFPT Γ-point phonons, permittivity and Born charges with their ground state (20 atoms, 32 k-points, further k-points of its own for the field's response): 75 s on 16 vCPUs (AMD EPYC).", "pydefect, finite-size charge corrections, 10 runs: 2 to 4 s each on 4 vCPUs, summing to 25 s.", "Its runs, timed or not, include those on the perfect crystal, and any on an element, but not those behind its hull of competing phases."]}}